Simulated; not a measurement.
{"formula": "MnSbTe4", "space_group": "C2/m", "property": "band gap", "method": {"name": "HSE06, without phonons or spin–orbit coupling", "program": "dft", "known_error": "In our tests HSE06 left no gap in two magnets that are measured to have one of about 1 eV or more."}, "notes": ["The calculation keeps the crystal's symmetry, so it could miss a gap that needs orbitals or charges to order, or atoms to pair.", "The remaining notes are on the crystal's structure and ground state.", "r²SCAN+rVV10 can give a metal moments that are too large, or that the real one lacks, and can choose the wrong order."], "values": {"band_gap_eV": 0.0}, "structure": {"cell": {"a": 13.779, "b": 4.046, "c": 7.243, "beta": 120.49}, "sites": [["Mn", "2a", 0, 0, 0], ["Sb", "2d", 0, 0.5, 0.5], ["Te", "4i", 0.1412, 0, 0.8335], ["Te", "4i", 0.3699, 0, 0.7279]], "relaxed_in": "r²SCAN+rVV10", "starting_structure": "a calculated one from the Alexandria database"}, "ground_state": {"method": "r²SCAN+rVV10", "program": "dft", "energy_above_hull_meV_per_atom": 59, "band_gap_eV": 0.0, "band_gap_with_spin_orbit_eV": 0.0, "magnetic_order": "ferromagnetic"}, "notes_on_the_results": {"notes": ["Neither spin has a gap at the Fermi level in HSE06."]}, "run_times": {"this_property": ["HSE06 single point with band energies, 2 runs (6 atoms, 108 k-points, bands at 6 k-points, spin-polarised): 4.2 to 5.4 min each on 16 vCPUs.", "PBEsol+U single point, 2 runs (6 atoms, 16 k-points, spin-polarised): 4 to 7 s each on 4 vCPUs.", "PBEsol+U search for the lowest filling of the orbitals (6 atoms, 16 k-points, spin-polarised, light settings): 3 s on 4 vCPUs (AMD EPYC).", "Together these used 2.6 vCPU-hours."]}}